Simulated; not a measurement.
{"property": "adsorption energy", "adsorbate": "Hf(NEtMe)4", "adsorbate_name": "tetrakis(ethylmethylamido)hafnium", "adsorbate_formula": "C12H32HfN4", "surface": "bare MgO(100)", "series": ["Adsorption of compounds of Hf on bare MgO(100), changing the ligands", "Adsorption of Hf(NEtMe)4 on bare oxides, changing the oxide"], "definition": "The energy of the slab with one adsorbate, less those of the relaxed clean slab and the free adsorbate, so that a negative one means binding. It has no zero-point, thermal or spin–orbit term.", "method": "Plane-wave PAW DFT, with a dipole correction and Gaussian smearing of 0.01 eV, extrapolated to none. r²SCAN+rVV10 relaxed the slabs at a cutoff of 570 eV with the Γ point. rev-vdW-DF2, RPBE-D3, HSE06-D3 and ωB97M-V are self-consistent single points on those structures, at 510 eV (570 for ωB97M-V). D3 is the dftd3 library's, with zero damping for RPBE and Becke–Johnson damping for HSE06. The free adsorbate is in a box, at Γ, relaxed from a conformer that the learned potential OrbMol chose. The DFT code's cutoffs are the middle of a smooth edge, and its single points have its search for lower electronic states. The slab's runs have no spin, and that with the adsorbate was tested for a magnetic state.", "slab": "The slab was cut from the bulk crystal, with 3 planes, of which the lowest is held. Its back is bare and relaxed. Its cell has 48 Mg and 48 O, and one adsorbate on one side, which is 0.71 per nm².", "search": "The learned potential PET-MAD with D3 and another learned potential proposed poses from 240 starts and 48 further moves. DFT took a few steps in 10 trials, and went on to relax 4. The search was for the whole molecule, and didn't look for its reactions, whose products may lie much lower. Starts were put in contact, so a barrier may lie between the gas and a structure here.", "known_errors": "Against 25 measured energies of small molecules on bare MgO, TiO₂ and ZnO, r²SCAN+rVV10 passed our check. It missed them by 0.12 eV on average (20% of their mean), always binding too strongly, and changes between like cases by 0.08 eV (23%). The other methods' errors in the energies were 9% in rev-vdW-DF2, 17% in RPBE-D3, 24% in HSE06-D3 and 19% in ωB97M-V. None of those adsorbates had Hf, so this case counts as unchecked. In 76 adsorptions of molecules on silicon and, less often, its oxide and nitride, mostly weak ones, the mean differences from our values corrected to CCSD(T) were 8% (0.05 eV) for r²SCAN+rVV10, 10% for rev-vdW-DF2, 12% for ωB97M-V, 15% for RPBE-D3 and 17% for HSE06-D3. In 70 random cases, two searches that were at least as thorough as this one differed by over 0.05 eV in five (by up to 1.2 eV, or about 50%), and in a sixth only one of them found a minimum with the molecule whole. So a lower structure is missed in a few per cent or more. In 25 cases, 1.3 to 2 times the area moved the energy by 0.02 eV on average (1%), and 0.19 at most. In 27 cases on nine crystalline faces, a slab half as thick again moved it by 0.01 eV on average (1%) and 0.08 at most, but on rutile TiO₂(110) the thickness moved it by up to 0.3 eV (12%).", "adsorption_energy_eV": {"r²SCAN+rVV10": -1.77, "rev-vdW-DF2": -1.26, "RPBE-D3": -2.05, "HSE06-D3": -2.32, "ωB97M-V": -1.95}, "agreement": "The 5 functionals agree on the sign. They span 1.06 eV, or 60% of r²SCAN+rVV10's value.", "log10_of_the_desorption_rate_per_s": {"about": "Only an estimate, which takes the binding energy for the barrier. Its prefactor of 1e16 per second is assumed, and could be off by two or three powers of ten. Each 0.1 eV of error in the energy is about another, and r²SCAN+rVV10 mostly binds too strongly, so the true rate is probably higher, and may lie outside the range. A reaction may come first.", "150 °C": {"r²SCAN+rVV10": -5, "range_over_the_functionals": [-12, 1]}, "300 °C": {"r²SCAN+rVV10": 0, "range_over_the_functionals": [-4, 5]}}, "in_r²SCAN+rVV10": {"geometry": {"about": "A bond here is a distance within 0.4 Å of the sum of two covalent radii, or 0.3 Å with H.", "binding": "Its Hf is bonded to 1 O of the surface; 3 of its N are each bonded to 1 Mg of the surface.", "bonds_to_the_surface": {"adsorbate Hf (which had bonds to 4 N) to surface O (which had bonds to 5 Mg)": {"ang": [2.24], "bond_index_ICOBI": [0.54]}, "adsorbate N (which had bonds to 2 C and 1 Hf) to surface Mg (which had bonds to 5 O)": {"ang": [2.36, 2.39, 2.46], "bond_index_ICOBI": [0.11, 0.09, 0.08]}}, "height_of_its_lowest_N_over_the_outermost_Mg_and_O_ang": 2.44, "its_most_changed_bonds_free_and_adsorbed_ang": {"Hf–N": [[2.038, 2.156], [2.05, 2.141], [2.032, 2.097], [2.047, 2.112]], "C–N": [[1.45, 1.471], [1.451, 1.467], [1.451, 1.464], [1.451, 1.463]], "C–H": [[1.096, 1.11], [1.1, 1.09], [1.104, 1.096], [1.095, 1.088]]}, "largest_move_in_the_slab_but_for_H_ang": {"O": 0.44}, "shortest_distance_to_its_periodic_images_ang": 3.16}, "parts_of_the_energy_eV": {"straining_the_slab": 0.8, "straining_the_adsorbate": 1.61, "between_its_periodic_images_without_the_slab": -0.04, "joining_the_two_in_those_shapes": -4.14}, "rVV10's_term_within_the_whole_eV": -1.06, "bader_charges_e": {"net_on_the_adsorbate's_atoms": -0.26, "at_its_closest_bonds_before_and_after": {"adsorbate Hf (which had bonds to 4 N)": [2.41, 2.47], "surface O (which had bonds to 5 Mg)": [-1.74, -1.66], "adsorbate N (which had bonds to 2 C and 1 Hf)": [-1.27, -1.27], "surface Mg (which had bonds to 5 O)": [1.74, 1.75]}}, "dipole_of_the_free_adsorbate_debye": 0.35, "shift_of_the_vacuum_level_on_adsorption_eV": -0.03, "structure": {"about": "In Å, from the slab's nearest atom, with z along the outward normal.", "cell_ang": [[11.866, 0.0, 0.0], [0.0, 11.866, 0.0], [0.0, 0.0, 28.0]], "adsorbate": ["Hf -0.24 0.37 2.19", "C -2.42 -3.64 2.76", "C -2.14 -2.15 2.96", "N -1.09 -1.61 2.10", "C 0.17 -2.30 2.41", "H -2.74 -3.83 1.73", "H -1.53 -4.25 2.97", "H -3.21 -3.97 3.44", "H -1.88 -1.99 4.02", "H -3.07 -1.60 2.77", "H 1.04 -1.69 2.11", "H 0.28 -2.47 3.49", "H 0.29 -3.24 1.86", "C 1.30 -0.88 5.97", "C 1.02 0.40 5.17", "N -0.13 0.34 4.29", "C -1.35 0.30 5.08", "H 1.46 -1.72 5.30", "H 0.48 -1.13 6.64", "H 2.19 -0.75 6.58", "H 0.89 1.23 5.89", "H 1.90 0.64 4.58", "H -1.40 -0.56 5.76", "H -2.24 0.25 4.45", "H -1.45 1.21 5.70", "C 3.37 -0.74 2.59", "C 3.11 0.75 2.45", "N 1.75 1.16 2.12", "C 1.61 2.55 2.58", "H 3.09 -1.28 1.69", "H 2.83 -1.16 3.43", "H 4.44 -0.91 2.76", "H 3.40 1.22 3.40", "H 3.82 1.18 1.73", "H 0.62 2.94 2.34", "H 2.33 3.20 2.06", "H 1.76 2.65 3.66", "C -1.65 3.53 3.81", "C -1.76 3.21 2.33", "N -1.80 1.77 2.00", "C -3.15 1.29 2.30", "H -1.60 4.62 3.95", "H -0.75 3.08 4.25", "H -2.51 3.17 4.37", "H -0.92 3.66 1.79", "H -2.67 3.68 1.92", "H -3.90 1.89 1.75", "H -3.42 1.39 3.36", "H -3.28 0.25 2.00"], "nearest_atoms_of_the_slab": ["O 0.00 0.00 0.00", "Mg 4.45 1.45 -0.50", "O -3.00 -3.01 -0.44", "Mg -1.52 -1.57 -0.22", "Mg -4.48 1.46 -0.50", "O 0.00 -3.01 -0.48", "Mg -1.58 1.54 -0.37", "Mg 1.54 1.47 -0.31", "O -2.99 -0.04 -0.44", "Mg -1.51 4.44 -0.49", "O -0.01 2.95 -0.42", "O 2.96 -0.05 -0.50", "O -3.02 2.98 -0.51", "Mg 4.45 -1.51 -0.50", "O 2.98 2.95 -0.44", "Mg -1.50 -4.48 -0.50", "Mg 1.50 -1.54 -0.49", "O 2.96 -3.00 -0.44", "Mg -4.47 -4.48 -0.49", "Mg 1.47 -4.49 -0.50", "Mg 1.47 4.43 -0.48", "O -2.98 -5.96 -0.45", "Mg -4.47 4.43 -0.50", "O -5.95 2.94 -0.45", "O 5.92 -0.03 -0.45", "Mg -4.47 -1.51 -0.50", "O -0.01 5.91 -0.44", "Mg 4.44 4.42 -0.49"]}}, "orbital_levels_from_the_vacuum_eV": {"about": "A thin slab's edges differ from a thick crystal's, and may be those of either face. An empty level within 1.2 eV of the vacuum is left out.", "r²SCAN+rVV10": {"clean_slab_over_the_whole_zone": {"highest_filled": -5.45, "lowest_empty": -1.36}, "free_adsorbate": {"highest_filled": -4.68}, "with_the_adsorbate_on_the_mesh": {"highest_filled": -4.53, "lowest_empty": -1.25, "shares_of_those_on_the_adsorbate": [0.98, 0.15]}}, "HSE06": {"clean_slab_over_the_whole_zone": {"highest_filled": -6.1, "lowest_empty": -1.22}, "free_adsorbate": {"highest_filled": -5.32}, "with_the_adsorbate_on_the_mesh": {"highest_filled": -5.11, "shares_of_those_on_the_adsorbate": [0.98]}}}, "runs_below": "They are those on the slab with its adsorbate, and any that ran out of memory. The references' had like inputs, and are left out with their warnings. The first steps were stopped after six on purpose, which the DFT code can call a failure.", "run_times": ["relaxations with a learned potential, and not DFT (145 atoms): 54 s on one shared H100.", "search for poses with the learned potential PET-MAD-S 1.6.0 and D3 (145 atoms): 2,905 s on 16 vCPUs (AMD EPYC).", "r²SCAN+rVV10 first steps from several poses in the DFT code, 3 runs (145 atoms): 446 to 829 s each on 8 vCPUs (Intel Xeon).", "r²SCAN+rVV10 relaxation, 4 runs (145 atoms): 48 to 822 s each on 8 vCPUs (AMD EPYC, Intel Xeon).", "r²SCAN+rVV10 single point, 2 runs (145 atoms): 208 to 666 s each on 8 vCPUs (AMD EPYC, Intel Xeon).", "rev-vdW-DF2 and RPBE single points (145 atoms): 168 s on 8 vCPUs (Intel Xeon).", "HSE06 single point (145 atoms): 774 s on 8 vCPUs (Intel Xeon).", "run in the DFT code that needed more memory: 622 s on 8 vCPUs (Intel Xeon).", "ωB97M-V single point (145 atoms): 711 s on 16 vCPUs (AMD EPYC)."]}